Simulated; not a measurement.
{"formula": "BaGdCuSeS2", "space_group": "Cmcm", "property": "magnetic ordering temperature, exchange couplings and magnons", "method": {"name": "r²SCAN+rVV10 fit to collinear orders' energies, with a classical Monte Carlo", "program": "The DFT code and UppASD 6.0.2", "known_error": "Our tests had too few crystals with such spins to give its error."}, "notes": ["The couplings are from the energies of collinear orders, with the relaxed crystal held. 12 runs were made, in cells of up to 24 atoms. The k-meshes have 20 to 48 points.", "The Curie–Weiss temperature is much rougher than an ordering temperature, and can have the wrong sign where couplings compete.", "A coupling's neighbours are the number of such pairs that an atom of its first site has, on average.", "With the same couplings, quantum spins S would have mean-field and Curie–Weiss temperatures (S + 1)/S times as large as these classical ones.", "The model leaves out the spins' dipolar energy, which matters where they order at a few kelvin.", "The remaining notes are on the crystal's structure and ground state.", "The gap in r²SCAN+rVV10 is typically 20 to 30% too narrow, by our tests.", "r²SCAN+rVV10 can choose the wrong magnetic order, or give one to a crystal that really has none."], "caution": "Some of these results are doubtful; see the notes after them.", "values": {"neel_temperature_K": 1.4, "mean_field_temperature_K": 3.8, "curie_weiss_temperature_K": -4.9, "model_keeps_the_order": true, "magnon_bandwidth_meV": 0.28, "fastest_magnon_speed_km_per_s": 0.15, "mean_spins_with_what_they_induce_μB": {"Gd": 7.0}, "chief_couplings": [{"pair": "Gd–Gd", "distance_Å": 4.06, "neighbours": 2, "spins": "opposed", "J_meV": -0.3}, {"pair": "Gd–Gd", "distance_Å": 5.28, "neighbours": 2, "spins": "opposed", "J_meV": -0.26}, {"pair": "Gd–Gd", "distance_Å": 6.66, "neighbours": 4, "spins": "parallel", "J_meV": -0.03}]}, "structure": {"cell": {"a": 4.064, "b": 13.668, "c": 10.553}, "sites": [["Ba", "4c", 0, 0.2447, 0.25], ["Gd", "4a", 0, 0, 0], ["Cu", "4c", 0, 0.5328, 0.25], ["Se", "4c", 0, 0.926, 0.25], ["S", "8f", 0, 0.371, 0.5689]], "relaxed_in": "r²SCAN+rVV10", "starting_structure": "a calculated one from the Open Quantum Materials Database"}, "ground_state": {"method": "r²SCAN+rVV10", "program": "dft", "energy_above_hull_meV_per_atom": 22, "magnetic_order": "antiferromagnetic"}, "notes_on_the_results": {"notes": ["They are fitted to E = −Σ J e·e over pairs of unit vectors, so a positive J favours parallel spins. There are 4 couplings, out to 7.1 Å, which take in those of longer bonds. Of the couplings, 1 is too small to tell from none, and taken as none. The model lacks a coupling between spins two steps apart along a row of neighbours, at 8.1 Å, which no order in a merely doubled cell can show. The fit misses the energies by 0.01 meV per spin, where those energies span 1.1 meV per spin.", "All of one atom's couplings add up to: Gd +0.98 meV. In such a sum each counts as positive where it favours this order. In the model, parallel spins lie 1.1 meV per spin above this order, with the structure held.", "In the model this order is stable against every small turn, so no spiral, canting or other order lies lower. But the coupling that the model lacks, two steps along a row, can turn such an order into a spiral, and usually lowers the ordering temperature. So a spiral isn't ruled out for the crystal.", "In one direction its order has next to no stiffness, since its layers or chains are hardly coupled or since couplings cancel, and a lone layer or chain of such spins never quite orders. So the Monte Carlo's figure is only an estimate: the temperature at which the order spreads across the finite sample that was simulated, or across one of its layers. Whether and where the real crystal orders would depend on its anisotropy and on quantum fluctuations, which are left out.", "The magnons are from linear spin-wave theory without anisotropy. The long waves' speed in the slowest direction couldn't be settled."]}, "run_times": {"this_property": ["r²SCAN+rVV10 single point, 10 runs (24 atoms, spin-polarised): from 9 s (24 k-points) to 34 s (20 k-points) on 16 vCPUs (Intel Xeon), summing to 3.8 min.", "r²SCAN+rVV10 single point, 2 runs (12 atoms, 48 k-points, spin-polarised): 25 to 33 s each on 4 vCPUs (Intel Xeon).", "UppASD, classical Heisenberg Monte Carlo temperature scan with the model's ground state and spin waves (4 spins and 16 couplings per cell, supercells of some thousands of spins): 25 s on 16 vCPUs (Intel Xeon).", "Together these used 71 vCPU-minutes."]}}